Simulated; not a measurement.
{"formula": "CdSbS2Cl", "space_group": "Pnma", "property": "relaxed structure and formation energy", "method": {"name": "r²SCAN", "program": "dft", "known_error": "On compounds other than oxides and halides in our tests, it missed measured formation enthalpies by 0.06 eV per atom and volumes by 1.6% on average. Its competing phases and elements may have used any of our builds. Put on one zero, their energies agreed within 0.13 meV per atom in nine of ten, but about one magnetic run in fifty ended in another state."}, "notes": ["A learned potential took the relaxation's first steps, and DFT finished it. No distortion of lower symmetry was looked for, except any that an order of spins or orbitals brings, so the crystal may be unstable against one.", "The values with spin–orbit coupling rest on a further run, with no atom moved. All the others leave it out.", "The hull is built from a list of measured and predicted phases of these elements, in the same method. Most of those were relaxed by a learned potential and then loosely by DFT, which in a few left the potential's cell as it was.", "A label such as S1 counts that element's sites, in the structure's order.", "Our list of phases has no other structure of this formula, so none was compared.", "The gap in r²SCAN is typically 20 to 30% too narrow, by our tests."], "structure": {"cell": {"a": 9.689, "b": 3.923, "c": 12.589}, "sites": [["Cd", "4c", -0.0029, 0.25, 0.2321], ["Sb", "4c", 0.316, 0.25, 0.9654], ["S", "4c", 0.0516, 0.25, 0.6104], ["S", "4c", 0.2392, 0.25, 0.3324], ["Cl", "4c", 0.431, 0.25, 0.6084]], "relaxed_in": "r²SCAN", "before_relaxation": {"source": "a measured one from the Crystallography Open Database", "space_group": "Pnma", "cell": {"a": 9.585, "b": 3.991, "c": 12.443}, "sites": [["Cd", "4c", 0.0011, 0.25, 0.2295], ["Sb", "4c", 0.3139, 0.25, 0.9664], ["S", "4c", 0.0501, 0.25, 0.611], ["S", "4c", 0.2418, 0.25, 0.3319], ["Cl", "4c", 0.427, 0.25, 0.6053]]}}, "values": {"formation_energy_eV_per_atom": -0.738, "energy_above_hull_meV_per_atom": 0, "cohesive_energy_eV_per_atom": 2.9, "band_gap_eV": 1.97, "gap_is_direct": false, "least_direct_gap_eV": 2.02, "density_g_per_cm3": 4.63, "volume_Å3_per_atom": 23.92, "magnetic_order": "none", "formation_energy_with_spin_orbit_eV_per_atom": -0.731, "band_gap_with_spin_orbit_eV": 1.91, "least_direct_gap_with_spin_orbit_eV": 1.96, "dimensions_of_bonding": 3, "is_polar": false, "nearest_neighbours_Å": {"Sb–S": 2.47, "Cd–Cl": 2.6, "Cd–S": 2.63}, "neighbours": {"Cd": "2 Cl at 2.60 Å and 4 S (1 at 2.63, 1 at 2.66 and 2 at 2.83 Å) [CdCl₂S₄ octahedron, angles 79 to 98°]", "Sb": "5 S (1 at 2.47, 2 at 2.63 and 2 at 2.97 Å)", "S1": "3 Sb (1 at 2.47 and 2 at 2.97 Å) and 2 Cd at 2.83 Å", "S2": "2 Cd at 2.63 and 2.66 Å and 2 Sb at 2.63 Å", "Cl": "2 Cd at 2.60 Å (98° apart)"}, "shortest_distances_of_other_pairs_Å": {"Cd–Cd": 3.92, "Sb–Sb": 3.92, "Cd–Sb": 3.97}, "lowest_mixture_of_other_formulas": [{"formula": "Sb2S3", "space_group": "Pnma", "share_of_atoms": 0.5, "formation_energy_eV_per_atom": -0.304, "structure_is_from": "the Materials Project"}, {"formula": "CdCl2", "space_group": "R-3m", "share_of_atoms": 0.3, "formation_energy_eV_per_atom": -1.378, "structure_is_from": "the Materials Project"}, {"formula": "CdS", "space_group": "P6_3mc", "share_of_atoms": 0.2, "formation_energy_eV_per_atom": -0.81, "structure_is_from": "the Materials Project"}], "energy_above_that_mixture_meV_per_atom": -11}, "measured": ["Measured at 293 K: a = 9.585 Å, b = 3.991 Å and c = 12.443 Å (Wang et al., Chemistry of Materials, 2006; COD 4001491). The relaxed volume is 0.5% larger. In the measured cell, the relaxed fractional coordinates put every atom within 0.06 Å of its measured place.", "Measured: volume 23.80 Å³/atom (293 K, diffraction)."], "notes_on_the_results": {"notes": ["Through its 4 S and 2 Cl, Cd shares edges with 2 Cd and 3 Sb, and corners with 2 Cd (Cd–S–Cd 134°) and 4 Sb. Through its 5 S, Sb shares edges with 3 Cd and 4 Sb, and corners with 4 Cd.", "The strongest bonds, judged by their lengths, form a three-dimensional network, which would be layers without the Sb–S bonds of 2.97 Å or more.", "The formation energy is relative to hcp Cd, rhombohedral Sb, orthorhombic S₈ and Cl₂ molecules.", "The relaxed crystal is itself among the listed phases, one from the Materials Project, and the Materials Project or the COD lists a sample in its space group.", "No moments survive from a start with parallel spins.", "The band gap is indirect, from a point near k = (0.33, 0, 0) to a point near k = (0, 0, 0.22). At their nearest, the two edges' k-points lie 0.24 Å⁻¹ apart. The least direct gap lies at Γ. Here k is in the reciprocal axes of the conventional cell."]}, "run_times": {"relaxation_and_ground_state": ["r²SCAN single point, 2 runs (20 atoms): 16 s (12 k-points) and 27 s (20 k-points, spin-polarised) on 4 vCPUs (AMD EPYC).", "r²SCAN relaxation, 2 runs (20 atoms): 13 s (84 k-points, 2 steps) and 34 s (20 k-points, 10 steps) on 16 vCPUs.", "r²SCAN single point with band energies (20 atoms, 20 k-points, bands at 67 k-points): 21 s on 16 vCPUs (AMD EPYC).", "r²SCAN single point with band energies (20 atoms, 20 k-points, bands at 18 k-points): 24 s on 4 vCPUs (AMD EPYC).", "r²SCAN+SOC single point with band energies (20 atoms, 12 k-points, bands at 14 k-points): 22 s on 16 vCPUs (AMD EPYC).", "Together these used 28 vCPU-minutes."]}}